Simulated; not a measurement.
{"formula": "Sr2NI", "space_group": "R-3m", "property": "band gap under pressure", "method": {"name": "r²SCAN+rVV10, from cells of slightly less and more volume with the shape and atoms relaxed, at 0 K", "program": "dft", "known_error": "In our tests of r²SCAN on nine mostly stiff crystals without moments, the gap's dE/d ln V was on average 1.0 eV from the measured one and its dE/dP 7 meV per GPa, though a soft crystal's error per GPa can be many times that."}, "notes": ["The slopes leave out spin–orbit coupling, which can change them.", "The remaining notes are on the crystal's structure and ground state.", "The gap in r²SCAN+rVV10 is typically 20 to 30% too narrow, by our tests."], "values": {"gap_slope_with_pressure_meV_per_GPa": -34.8, "gap_slope_with_log_volume_eV": 1.68, "least_direct_gap_slope_with_log_volume_eV": 1.68, "hydrostatic_bulk_modulus_GPa": 48.4}, "structure": {"cell": {"a": 3.994, "c": 23.087}, "sites": [["Sr", "6c", 0, 0, 0.2765], ["N", "3a", 0, 0, 0], ["I", "3b", 0, 0, 0.5]], "relaxed_in": "r²SCAN+rVV10", "starting_structure": "a measured one from the Crystallography Open Database"}, "ground_state": {"method": "r²SCAN+rVV10", "program": "dft", "energy_above_hull_meV_per_atom": 0, "band_gap_eV": 2.2, "band_gap_with_spin_orbit_eV": 2.19, "magnetic_order": "none"}, "notes_on_the_results": {"notes": ["With 2% less and more volume (steps of 0.02 in ln V), and the shape and atoms relaxed, the pressure changes by +1.01 and −0.93 GPa, which is a bulk modulus of 48.4 GPa. Each 1% of volume changes a by 0.32% and c by 0.37%.", "The r²SCAN+rVV10 gap changes by −35 meV when squeezed and by +32 meV when stretched, so dE/d ln V is 1.68 eV and dE/dP is −34.8 meV per GPa.", "The gap stays direct, so the least direct gap has nearly the same slope."]}, "run_times": {"this_property": ["r²SCAN+rVV10 relaxation in a fixed cell, 5 runs (4 atoms, 432 k-points): from 7 s (1 step) to 11 s (3 steps) on 4 vCPUs (AMD EPYC), summing to 46 s.", "r²SCAN+rVV10 single point with band energies, 3 runs (4 atoms, 100 k-points): from 6 s (bands at 39 k-points) to 7 s (bands at 46 k-points) on 4 vCPUs (AMD EPYC), summing to 20 s.", "Together these used 4.4 vCPU-minutes."]}}